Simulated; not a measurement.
{"step": "HCl* → Cl* + H*", "face": "Mo(321)", "about": "Part of a network of reactions for the thermal atomic layer deposition of Mo on itself. The slab was cut from the crystal at rev-vdW-DF2's lattice (a = 3.149 Å), and is 8.2 Å thick, with its lowest 45% of atoms held. It has narrow (110) terraces, between close-packed steps. In rev-vdW-DF2's tests of this slab with Cl, CO and an adatom, a finer k-mesh than the energies' moved an energy of adsorption by up to 0.02 eV (0.9%), a wider cell (where the site was the same) by 0.010 eV (0.5%), and more held layers by 0.007 eV (0.4%), where the percentages are of those energies' mean size.", "method": "Plane-wave PAW DFT in our DFT code. rev-vdW-DF2 made the structures and vibrations, from starts that learned potentials proposed, and r²SCAN+rVV10, optB88-vdW and RPBE are single points on those structures. optB88-vdW is close kin to rev-vdW-DF2, so their agreement shows little, and RPBE has no dispersion, so it binds large fragments too weakly. A star marks what is adsorbed. Each fragment is alone in its cell on a clean face, where a film that grows is crowded and rough. Energies are electronic, with no zero-point energy unless they say so. The slab is Mo66, with its lowest 30 atoms held, in a cell of 1.11 nm² by 25 Å, with a dipole correction. Its k-mesh is 2×2 shifted for structures and 3×3 for energies, which are extrapolated from a Gaussian smearing of 0.2 eV. Each energy had a search for lower electronic states. rev-vdW-DF2's also tested for a magnet, and the other methods have spin only where it found one. Wavenumbers are with the slab held still, so by the reduced mass the stretch of a bond to one of its atoms is too low, by up to about half where that atom is much the lighter. Reactants and products are each at their lowest found, and apart, from runs that aren't among those timed here. Free molecules and solids were relaxed in rev-vdW-DF2 too, in cells and meshes of their own, and each method has one cutoff for them and the slab. Atoms count as bonded within 1.22 times the sum of their covalent radii plus 0.1 Å, and hollows of different stacking aren't told apart.", "search": "The learned potential PET-MAD began 18 scans and 40 guesses with the bonds half made, and refined the lowest, which it also tried at 24 other places. Another learned potential climbed from 32 copies of the lowest tops. DFT tried 2 of the lowest paths, and a lower one may exist. Moves between sites and conformers are taken to be faster than the step. One calculator jumped between all these structures, which is the likely cause of any warning on its trajectory's energy.", "known_errors": ["Against 15 barriers of small molecules on Ru, Rh, Ir and NiAl, derived from measurements (three are those of functionals that match molecular beams, one of them RPBE), the mean absolute error was 0.41 eV (46% of the mean size) in rev-vdW-DF2, 0.50 (55%) in r²SCAN+rVV10, 0.35 (39%) in optB88-vdW and 0.16 (18%) in RPBE. On average rev-vdW-DF2 put the 7 from the gas 0.56 eV (77%) too low, the 5 splittings on the surface 0.29 eV (31%) too low and the 3 recombinations 0.28 eV (22%) too high. In rev-vdW-DF2, 29 differences between them of over 0.2 eV (0.87 on average) were 58% off, and 86% had the right sign. So rev-vdW-DF2 missed our pass mark (0.2 eV and 25%, with differences under 50% off and 85% right in sign). RPBE met it. Trends between faces are barely tested. No measured case had a halogen, a precursor or a large ligand, or was on Mo or a silicide.", "A random 162 steps were searched again on PET-MAD alone, about three times as hard and from another seed. In rev-vdW-DF2 its top was over 0.1 eV lower (about 14% of a typical barrier) in 24, and that much higher in 11. Only 10 of the lower ones were converged saddles that lead to the products, and those were at most 0.5 eV lower.", "As a test of the program alone, VASP made r²SCAN+rVV10 single points on the same structures for 1099 steps of smaller fragments without spin. Its barriers differed from our DFT code's by a mean 0.004 eV (0.6% of their mean size), and by at most 0.03."], "outcome": "On the lowest proposed path DFT found no saddle, and its start relaxed straight to the products. The top is no stationary point: DFT relaxed it with its reacting coordinates held where PET-MAD's path was highest, and with springs on any other bond within the adsorbate that was about to part.", "top_above_the_reactants_eV": {"rev-vdW-DF2": 0.0, "r²SCAN+rVV10": -0.02, "optB88-vdW": 0.0, "RPBE": -0.01, "range": "0.02 eV, of values near zero (0.02 eV without RPBE)"}, "top_above_the_free_molecule_eV": {"rev-vdW-DF2": -0.41, "r²SCAN+rVV10": -0.54, "optB88-vdW": -0.41, "RPBE": 0.02, "range": "0.56 eV, 162% of their mean size (0.13 eV without RPBE)", "signs": "too near zero to tell"}, "reaction_energy_eV": {"rev-vdW-DF2": -2.77, "r²SCAN+rVV10": -3.0, "optB88-vdW": -2.81, "RPBE": -2.79, "range": "0.23 eV, 8% of their mean size (0.23 eV without RPBE)", "signs": "agree"}, "rates": {"about": "By transition-state theory, at kT/h over the highest in free energy of the top and the two sides, with no tunnelling, diffusion or count of equivalent paths. Where two fragments meet, a constant is per site, and is to be multiplied by both coverages. The adsorbate's atoms vibrate harmonically on a rigid slab, with imaginary modes and those under 50 cm⁻¹ raised to that, which understates the entropy of what is loosely bound.", "°C": [200, 300, 400], "forward": {"rev-vdW-DF2_zero_point_change_to_the_top_eV": -0.01, "rev-vdW-DF2_prefactor_over_the_top_at_300_°C_per_s": "3.2e+12", "log10_rate_constant_per_s": {"rev-vdW-DF2": [12.6, 12.6, 12.6], "r²SCAN+rVV10": [12.8, 12.8, 12.7], "optB88-vdW": [12.6, 12.6, 12.6], "RPBE": [12.7, 12.7, 12.7], "range": [0.2, 0.2, 0.1], "range_without_RPBE": [0.2, 0.2, 0.1]}}, "backward": {"rev-vdW-DF2_zero_point_change_to_the_top_eV": 0.0, "rev-vdW-DF2_prefactor_over_the_top_at_300_°C_per_s": "2.5e+13", "log10_rate_constant_per_s": {"rev-vdW-DF2": [-16.2, -11.0, -7.3], "r²SCAN+rVV10": [-18.4, -12.8, -8.8], "optB88-vdW": [-16.6, -11.3, -7.6], "RPBE": [-16.3, -11.0, -7.3], "range": [2.2, 1.8, 1.5], "range_without_RPBE": [2.2, 1.8, 1.5]}}, "from_the_gas": {"about": "Of an ideal gas that is trapped at every collision, and then either leaves or takes this step, on 15 sites a nm².", "collisions_per_site_and_s_at_10_Pa": [13000.0, 12000.0, 11000.0], "log10_chance_per_collision": {"rev-vdW-DF2": [0.0, 0.0, 0.0], "r²SCAN+rVV10": [0.0, 0.0, 0.0], "optB88-vdW": [0.0, 0.0, 0.0], "RPBE": [-2.6, -2.4, -2.2], "range": [2.6, 2.4, 2.2], "range_without_RPBE": [0.0, 0.0, 0.0]}}}, "in_rev-vdW-DF2": {"apart": {"HCl*": "Cl to 2 Mo", "Cl*": "Cl to 2 Mo", "H*": "H to 2 Mo"}, "along_the_path": {"top": {"eV_against_the_top_on_the_structures_mesh": 0.0, "parting_Cl1–H2_Å": 1.3, "bonded": "Cl to 2 Mo"}, "after": {"eV_against_the_top_on_the_structures_mesh": -2.75, "parting_Cl1–H2_Å": 3.6, "bonded": "Cl to 2 Mo; H to 3 Mo"}}, "at_the_top": {"bonds_to_the_slab_Å": {"Cl1–Mo(s)": [2.66, 2.76]}, "own_bonds_Å": {"Cl1–H2": 1.3}, "bader_charge_e": -0.05, "bader_charges_e": {"Cl1": -0.33, "H2": 0.28}, "work_function_eV": {"clean": 4.45, "with_it": 3.87}, "d_band_centre_of_the_bonded_atoms_when_clean_eV": -0.15, "largest_move_of_a_slab_atom_Å": 0.06, "wavenumbers_cm-1": "81i 59 113 172 269 2615", "structure_Å": "Cl1 0.00 0.00 2.34; H2 0.83 0.86 2.87; Mo(s) -1.01 1.11 0.02; Mo(s) 1.02 -0.85 0.03"}}, "notes": ["No barrier was sought between the gas and its adsorbed state."], "run_times": ["a search for a fragment's poses with the learned potential PET-MAD (68 atoms): 161 s on 16 vCPUs (AMD EPYC).", "a search for a step's saddles with the learned potential PET-MAD (68 atoms): 305 s on 16 vCPUs (AMD EPYC).", "rev-vdW-DF2 search for a saddle and its ends in our DFT code, with the learned potential PET-MAD choosing the steps, 2 runs (68 atoms): 236 to 968 s each on 16 vCPUs (AMD EPYC).", "rev-vdW-DF2 relaxation of a slab in our DFT code (66 atoms): 29 s on 16 vCPUs (AMD EPYC).", "rev-vdW-DF2 single point on a slab in our DFT code, with a search for lower electronic states, 3 runs (66 to 68 atoms): 16 to 503 s each on 16 vCPUs (AMD EPYC).", "r²SCAN+rVV10 single point on a slab in our DFT code, with a search for lower electronic states, 2 runs (66 to 68 atoms): 117 to 199 s each on 16 vCPUs (AMD EPYC).", "optB88-vdW single point on a slab in our DFT code, with a search for lower electronic states, 2 runs (66 to 68 atoms): 36 to 88 s each on 16 vCPUs (AMD EPYC).", "RPBE single point on a slab in our DFT code, with a search for lower electronic states, 2 runs (66 to 68 atoms): 34 to 65 s each on 16 vCPUs (AMD EPYC).", "searches for saddles and their ends with a learned potential, and not DFT (68 atoms): 26 s on one shared H100.", "rev-vdW-DF2 force constants of an adsorbate by finite differences in our DFT code (68 atoms): 238 s on 16 vCPUs (AMD EPYC)."]}